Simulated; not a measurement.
{"material": "amorphous SiO₂/largely crystalline HfO₂ with an oxide layer of 75% Y and 25% La", "family": "dipole layers between amorphous silica and largely crystalline hafnia", "design": {"dopant": "Y", "codopant": "La", "share": 25}, "added_cations_1e14_per_cm2": {"La": 1.81, "Y": 5.44}, "method": "Learned potentials made this structure. NEP89 quenched the two films, and PET-MAD relaxed them, and then, with every mass set to 25 u, melted the middle of the stack at 5000 K, held it at 3200 K for 4.5 ps, cooled it to 1400 K in 9 ps and then to 100 K, and relaxed it. r²SCAN at 500 eV (PAW, Γ point, dipole correction) then relaxed it for up to 12 steps, towards 0.12 eV/Å. Atoms tagged 0 stayed where the potentials put them, and those tagged 2 moved as one body. The undoped stacks' and crystalline oxides' values were calculated beforehand in the DFT code, with the same PAW files. A threshold shift is the vacuum step of a blank, which is the same stack with a layer of HfO₂, less this stack's.", "check_against_measurements": "This method missed its check: for six elements, differences between mean shifts were 0.32 V off, where 0.25 was allowed and predicting no change gives 0.44. That supports a large change's direction, and not its size. The other quantities are unchecked. Measured with Y alone, in other stacks: −0.14 V for 0.1 nm of its oxide, and −0.22 V for 0.7 nm (Zheng et al., IEEE Transactions on Electron Devices, 2022).", "limits": "There is no silicon channel, gate metal or fixed charge, and the layer was put at the interface by hand. The potentials have no explicit long-range electrostatics. PET-MAD's energies favour large dipoles more than r²SCAN's do, so it probably exaggerates differences between layers. The slab's free faces can set its gap. The melt's height is fixed by an assumed volume for each oxide, which the added thickness mostly repeats.", "note": "This is one small glass. Its step scatters from glass to glass by 0.6 to 1.2 V, depending on the layer, so only the mean of many is a prediction. A state's shares are as the DFT code divides it among the atoms, and another division would give other shares.", "zero_of_the_shifts": "The blank only adds HfO₂ to HfO₂, which should shift nothing, yet its vacuum step lies 0.26 ± 0.05 V from that of the stack with no layer, for an unknown cause. So the zero of these shifts is unsure by about that much, and those from the blank were mostly more negative than the measured ones.", "threshold_shift_of_all_cells_V": {"mean": -0.357, "standard_error": 0.072, "cells": 128, "mean_from_the_stack_with_no_layer": -0.092}, "r2SCAN": {"vacuum_step_hafnia_less_silica_eV": -0.969, "slab_gap_eV": 4.423, "highest_filled_state_shares": {"O": 0.94, "Si": 0.02, "Hf": 0.0, "Y": 0.04, "La": 0.01}, "lowest_empty_state_shares": {"O": 0.4, "Si": 0.0, "Hf": 0.58, "Y": 0.0, "La": 0.02}, "threshold_shift_V": -0.449, "largest_force_left_eV_per_angstrom": 0.114, "dopants": {"La": {"effective_coordination_number": 6.21, "oxygen_bond_angstrom": 2.488, "share_of_its_oxygens_on_Si": 0.58, "share_of_its_oxygens_on_Hf": 0.5}, "Y": {"effective_coordination_number": 5.52, "oxygen_bond_angstrom": 2.266, "share_of_its_oxygens_on_Si": 0.64, "share_of_its_oxygens_on_Hf": 0.4}}, "Si_O_Si_bridges": 40, "oxygens_on_one_Si": 16, "O_O_bonds": 0}, "structure_from_the_learned_potentials": {"cell_angstrom": [10.5, 10.5, 29.0], "elements": "O O O O O O Si O O O O O Si Si O O Si O O Si O O Si Si O O O Si O Si Si O O O O O Si O O O Si O O Si Si Si O Si Si Si Si Si O O Si Si O O O O O Si O O Si O O O O O O O Hf O Hf Hf O Hf Hf Hf O Hf O O O O O O O Hf Hf O Hf Hf O O O O Hf O O O Hf O O O O Hf O O O O O Hf O O O Hf Hf Hf O Hf O O O Hf Hf O O O O O O O O O O Hf Hf O O O Hf O Y O O Y O O Y O O O La O O O Y La Y Y O O", "tags": "11011101000011110100001111110101011001101010001011111001111110011000000121112121222212212121211121221121211211122111211112222122112212222121112211111111111111111111", "positions_angstrom": [[0.694, 4.16, 11.252], [6.48, 1.382, 14.068], [5.738, 10.232, 6.163], [4.584, 7.22, 13.552], [3.721, 4.722, 12.93], [2.316, 1.924, 9.3], [6.43, 6.566, 7.392], [1.652, 0.362, 16.557], [1.25, 0.537, 7.276], [0.655, 1.933, 5.156], [3.642, 8.702, 6.601], [6.142, 5.999, 8.913], [7.531, 4.415, 12.4], [4.67, 6.094, 9.676], [10.049, 1.383, 8.98], [6.718, 1.098, 11.351], [0.728, 7.141, 7.792], [3.581, 10.44, 10.593], [9.621, 7.134, 5.246], [8.644, 1.46, 8.131], [10.139, 5.967, 7.55], [3.02, 0.403, 5.483], [4.835, 5.843, 12.667], [8.56, 8.634, 12.847], [7.133, 7.804, 12.816], [1.107, 8.684, 15.594], [2.825, 9.793, 13.274], [2.456, 10.317, 11.808], [0.461, 9.756, 5.051], [5.789, 8.354, 13.546], [0.999, 1.764, 8.313], [3.71, 4.82, 9.756], [2.16, 6.698, 7.14], [0.686, 7.467, 9.415], [6.72, 3.66, 11.196], [4.944, 6.432, 6.677], [1.363, 0.512, 5.66], [7.569, 2.301, 9.082], [10.479, 4.935, 13.69], [7.773, 0.113, 7.904], [3.761, 1.045, 9.448], [8.379, 9.39, 5.734], [8.761, 5.275, 11.757], [7.14, 9.61, 6.791], [4.124, 10.233, 6.541], [3.674, 7.267, 7.312], [8.14, 10.207, 12.963], [10.28, 2.947, 6.141], [0.396, 8.002, 10.938], [0.329, 10.088, 15.905], [5.532, 1.718, 15.357], [6.51, 2.31, 10.314], [0.635, 6.711, 11.927], [0.056, 8.493, 7.197], [9.87, 8.713, 5.744], [6.698, 0.409, 12.802], [9.384, 8.428, 11.45], [1.318, 9.31, 11.18], [6.318, 5.272, 13.19], [2.096, 1.429, 12.079], [4.028, 2.008, 14.853], [9.252, 5.818, 6.194], [8.962, 2.128, 6.679], [5.038, 6.475, 11.207], [10.388, 5.243, 12.098], [9.746, 4.379, 5.55], [3.961, 7.389, 8.907], [6.796, 8.162, 7.455], [7.65, 5.815, 6.599], [4.055, 0.388, 8.034], [0.745, 3.134, 7.456], [4.908, 2.151, 9.856], [5.336, 6.682, 22.419], [8.953, 4.159, 19.797], [5.409, 0.5, 18.505], [9.087, 5.274, 18.026], [5.336, 2.798, 23.892], [7.06, 8.324, 19.801], [3.586, 4.094, 23.522], [2.058, 0.538, 18.5], [1.836, 2.799, 23.895], [7.087, 9.345, 23.52], [0.086, 0.316, 22.134], [7.086, 2.845, 21.938], [9.053, 9.45, 19.805], [5.339, 8.05, 23.89], [5.336, 10.491, 23.944], [9.532, 9.912, 16.91], [3.584, 2.844, 21.938], [1.909, 5.645, 18.503], [3.586, 9.345, 23.52], [5.095, 5.837, 16.299], [7.084, 4.094, 23.522], [0.208, 3.033, 19.814], [5.357, 9.518, 20.028], [1.931, 4.228, 20.07], [3.586, 0.317, 22.131], [10.457, 0.683, 14.752], [8.834, 6.681, 22.42], [0.09, 8.095, 21.934], [3.671, 1.768, 18.297], [8.852, 1.704, 20.331], [0.086, 9.342, 23.521], [1.924, 1.685, 20.271], [3.587, 5.567, 22.133], [7.155, 9.796, 18.245], [5.364, 1.74, 20.25], [1.836, 6.681, 22.418], [5.83, 3.198, 15.946], [1.607, 3.154, 15.085], [2.196, 5.988, 16.322], [8.837, 8.05, 23.891], [8.836, 10.491, 23.949], [7.114, 3.206, 19.81], [0.397, 4.293, 18.141], [3.579, 7.06, 18.306], [0.087, 2.842, 21.94], [8.8, 0.559, 18.632], [0.02, 8.04, 19.849], [3.663, 3.129, 19.824], [1.628, 9.377, 19.582], [5.337, 1.431, 22.42], [3.587, 8.094, 21.936], [1.836, 5.24, 23.946], [5.336, 5.241, 23.947], [5.347, 5.755, 18.414], [1.836, 1.431, 22.422], [8.838, 2.8, 23.895], [8.492, 6.553, 16.419], [5.355, 4.284, 19.95], [8.832, 5.24, 23.948], [7.085, 5.567, 22.133], [1.837, 6.912, 20.25], [7.09, 8.095, 21.935], [1.836, 8.049, 23.889], [7.089, 0.319, 22.132], [1.837, 10.49, 23.948], [3.621, 8.388, 19.812], [0.085, 4.095, 23.524], [3.717, 9.692, 18.143], [5.316, 6.97, 20.257], [8.751, 6.944, 20.215], [8.838, 1.432, 22.423], [0.084, 5.567, 22.134], [2.199, 1.129, 14.342], [5.59, 0.551, 16.456], [3.578, 4.427, 18.094], [7.064, 4.856, 15.524], [9.03, 4.076, 16.355], [0.131, 1.487, 18.436], [7.676, 8.564, 16.395], [9.183, 8.231, 14.281], [6.622, 7.368, 18.102], [5.928, 8.536, 15.151], [0.122, 6.627, 15.262], [0.115, 6.845, 18.189], [8.077, 3.611, 13.685], [7.086, 4.687, 18.148], [9.979, 2.988, 14.777], [3.628, 7.926, 16.076], [2.692, 3.58, 11.212], [3.487, 4.087, 15.761], [5.519, 9.784, 12.84], [7.18, 1.814, 18.369]]}, "structure_after_r2SCAN": {"cell_angstrom": [10.5, 10.5, 29.0], "elements": "O O O O O O Si O O O O O Si Si O O Si O O Si O O Si Si O O O Si O Si Si O O O O O Si O O O Si O O Si Si Si O Si Si Si Si Si O O Si Si O O O O O Si O O Si O O O O O O O Hf O Hf Hf O Hf Hf Hf O Hf O O O O O O O Hf Hf O Hf Hf O O O O Hf O O O Hf O O O O Hf O O O O O Hf O O O Hf Hf Hf O Hf O O O Hf Hf O O O O O O O O O O Hf Hf O O O Hf O Y O O Y O O Y O O O La O O O Y La Y Y O O", "tags": "11011101000011110100001111110101011001101010001011111001111110011000000121112121222212212121211121221121211211122111211112222122112212222121112211111111111111111111", "positions_angstrom": [[0.832, 4.309, 10.686], [6.943, 1.462, 13.91], [5.738, 10.232, 6.163], [4.788, 7.394, 13.442], [3.851, 4.915, 12.956], [2.326, 1.919, 9.289], [6.43, 6.566, 7.392], [2.064, 0.128, 16.22], [1.25, 0.537, 7.276], [0.655, 1.933, 5.156], [3.642, 8.702, 6.601], [6.142, 5.999, 8.913], [7.665, 4.498, 12.21], [4.693, 6.119, 9.668], [10.046, 1.376, 8.982], [6.909, 1.201, 11.184], [0.728, 7.141, 7.792], [3.677, 10.452, 10.558], [9.621, 7.134, 5.246], [8.644, 1.46, 8.131], [10.139, 5.967, 7.55], [3.02, 0.403, 5.483], [5.001, 5.981, 12.615], [8.727, 8.668, 12.582], [7.273, 7.907, 12.537], [1.333, 8.58, 15.16], [3.097, 9.816, 13.236], [2.604, 10.327, 11.801], [0.461, 9.756, 5.051], [6.016, 8.5, 13.372], [0.999, 1.764, 8.313], [3.795, 4.814, 9.802], [2.16, 6.698, 7.14], [0.838, 7.472, 9.38], [6.762, 3.761, 11.066], [4.944, 6.432, 6.677], [1.363, 0.512, 5.66], [7.563, 2.397, 8.948], [10.843, 4.639, 13.225], [7.773, 0.113, 7.904], [3.784, 1.079, 9.429], [8.379, 9.39, 5.734], [8.901, 5.315, 11.51], [7.14, 9.61, 6.791], [4.124, 10.233, 6.541], [3.674, 7.267, 7.312], [8.404, 10.257, 12.688], [10.28, 2.947, 6.141], [0.546, 8.02, 10.872], [0.669, 10.012, 15.527], [5.796, 1.86, 15.003], [6.541, 2.405, 10.201], [0.722, 6.717, 11.872], [0.056, 8.493, 7.197], [9.87, 8.713, 5.744], [6.981, 0.503, 12.619], [9.506, 8.436, 11.179], [1.466, 9.291, 11.229], [6.5, 5.382, 13.035], [2.218, 1.436, 12.052], [4.456, 2.274, 14.182], [9.252, 5.818, 6.194], [8.962, 2.128, 6.679], [5.088, 6.595, 11.149], [10.534, 5.196, 11.737], [9.746, 4.379, 5.55], [3.961, 7.389, 8.907], [6.796, 8.162, 7.455], [7.65, 5.815, 6.599], [4.055, 0.388, 8.034], [0.745, 3.134, 7.456], [4.932, 2.192, 9.824], [5.736, 6.751, 22.012], [9.33, 4.2, 19.421], [5.77, 0.573, 18.099], [9.485, 5.349, 17.686], [5.736, 2.867, 23.486], [7.461, 8.416, 19.405], [3.986, 4.163, 23.116], [2.413, 0.593, 18.156], [2.236, 2.868, 23.488], [7.487, 9.414, 23.113], [0.486, 0.384, 21.727], [7.486, 2.913, 21.531], [9.412, 9.502, 19.382], [5.738, 8.119, 23.483], [5.736, 10.56, 23.538], [9.907, 9.893, 16.563], [3.984, 2.912, 21.531], [2.284, 5.722, 18.128], [3.986, 9.414, 23.113], [5.488, 5.916, 15.966], [7.484, 4.163, 23.115], [0.587, 3.089, 19.409], [5.761, 9.595, 19.632], [2.305, 4.294, 19.694], [3.986, 0.385, 21.724], [10.838, 0.677, 14.453], [9.234, 6.75, 22.013], [0.49, 8.164, 21.527], [3.992, 1.844, 17.92], [9.244, 1.742, 19.908], [0.486, 9.411, 23.114], [2.283, 1.749, 19.888], [3.987, 5.636, 21.726], [7.504, 9.875, 17.796], [5.759, 1.814, 19.828], [2.236, 6.749, 22.011], [6.053, 3.266, 15.743], [1.91, 3.178, 14.939], [2.523, 6.09, 15.935], [9.236, 8.118, 23.484], [9.236, 10.56, 23.542], [7.484, 3.264, 19.386], [0.778, 4.371, 17.779], [3.95, 7.152, 17.918], [0.487, 2.911, 21.533], [9.168, 0.617, 18.209], [0.405, 8.11, 19.456], [4.038, 3.216, 19.422], [2.002, 9.448, 19.238], [5.737, 1.5, 22.013], [3.987, 8.163, 21.529], [2.236, 5.309, 23.538], [5.736, 5.309, 23.54], [5.721, 5.84, 18.032], [2.236, 1.5, 22.015], [9.237, 2.869, 23.488], [8.919, 6.516, 16.012], [5.736, 4.354, 19.555], [9.232, 5.309, 23.542], [7.485, 5.636, 21.726], [2.228, 6.98, 19.857], [7.49, 8.164, 21.528], [2.236, 8.118, 23.482], [7.488, 0.388, 21.725], [2.237, 10.559, 23.541], [4.02, 8.454, 19.437], [0.485, 4.163, 23.117], [4.082, 9.77, 17.814], [5.696, 7.053, 19.856], [9.163, 6.995, 19.826], [9.238, 1.501, 22.016], [0.484, 5.636, 21.728], [2.627, 1.228, 14.279], [5.616, 0.66, 16.052], [3.948, 4.529, 17.729], [7.407, 4.847, 15.313], [9.408, 4.049, 16.05], [0.518, 1.544, 17.991], [8.096, 8.518, 16.037], [9.391, 8.22, 13.972], [7.119, 7.378, 17.757], [6.259, 8.678, 14.949], [0.473, 6.51, 14.746], [0.497, 6.921, 17.81], [8.296, 3.71, 13.459], [7.467, 4.743, 17.768], [10.27, 2.903, 14.488], [3.797, 8.158, 15.741], [2.748, 3.63, 11.23], [3.841, 4.269, 15.369], [5.748, 9.946, 12.7], [7.56, 1.877, 17.924]]}, "run_times": ["melt and quench of 2 cells with the learned potential PET-MAD, 64 runs (164 atoms): 2,254 to 5,238 s each on 4 vCPUs (AMD EPYC, Intel Xeon).", "r²SCAN relaxation, 128 runs (164 atoms): 128 to 759 s each on 16 vCPUs (AMD EPYC, Intel Xeon).", "HSE06 single point, 4 runs (164 atoms): 476 to 512 s each on 16 vCPUs (AMD EPYC)."]}